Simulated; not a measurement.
{"formula": "FrNiPS4", "space_group": "I4/mcm", "property": "refractive index and optical absorption", "method": {"name": "r²SCAN+rVV10 by independent particles, moved to HSE06's gap, without excitons, local fields, phonons or spin–orbit coupling", "program": "dft"}, "notes": ["The onsets share the error of HSE06's gap. In our tests on eight compounds of Cr, Fe, Co or Ni without moments, HSE06's gap was always wider than the measured one, by 0.5 to 2.3 eV, about as much as it lay above plain r²SCAN's.", "Coordinates of k are in the reciprocal axes of the conventional cell.", "The remaining notes are on the crystal's structure and ground state.", "Nearly all the compounds of Fr from which the hull is built are copies of like elements' compounds, so a missing competing phase is likelier than usual.", "The gap in r²SCAN+rVV10 is typically 20 to 30% too narrow, by our tests."], "caution": "Some of these results are doubtful; see the notes after them.", "values": {"refractive_index_at_long_wavelengths": 1.94, "electronic_permittivity": 3.75, "refractive_index_at_589_nm": 2.0, "refractive_index_at_589_nm_by_polarisation": {"across c": 1.87, "along c": 2.24}, "birefringence_at_long_wavelengths": 0.304, "birefringence_at_589_nm": 0.365, "abbe_number": 19, "onset_of_direct_absorption_at_1_per_μm_eV": 3.35, "onset_above_band_gap_eV": 0.35, "onset_of_direct_absorption_at_10_per_μm_eV": 3.49, "direct_absorption_at_589_nm_per_μm": 0, "efficiency_of_an_ideal_solar_cell_0.5_μm_thick_by_direct_absorption_percent": 1.9}, "structure": {"cell": {"a": 8.605, "c": 11.795}, "sites": [["Fr", "4a", 0, 0, 0.25], ["Ni", "4d", 0, 0.5, 0], ["P", "4b", 0, 0.5, 0.25], ["S", "16l", 0.1253, 0.6253, 0.1343]], "relaxed_in": "r²SCAN+rVV10", "starting_structure": "a guess, made by putting other elements into another crystal's structure, with its cell estimated from like compounds, by learned potentials and a fit to DFT's volumes"}, "ground_state": {"method": "r²SCAN+rVV10", "program": "dft", "energy_above_hull_meV_per_atom": 55, "magnetic_order": "none"}, "notes_on_the_results": {"notes": ["The shift to HSE06's gap, of 1.77 eV, is probably set by d or f levels. It would then be false for the other transitions, and this spectrum far from the real one.", "Every transition is moved up by 1.77 eV, which makes the least direct gap 3.10 eV, as in HSE06. The band gap in HSE06 is 3.00 eV, and without phonons nothing is absorbed between the two.", "The transition across r²SCAN+rVV10's least direct gap, at the zone-boundary point k = (0.5, 0.5, 0), is forbidden or nearly so: its Kane energy 2|p|²/m is under 0.01 eV. The first transition at that point whose mean Kane energy is 1 eV or more lies 1.74 eV higher.", "Some polarisation reaches 1 per μm at 3.33 eV, and at 3.43 eV all of them do, a spread of 0.10 eV. By axis, it is first reached at 3.43 eV across c and 3.33 eV along c.", "Up to 10 eV, the mean ε₂, smoothed by 0.1 eV, has 5 peaks, of which the lowest in energy and the most prominent are 1.4 at 3.6 eV, 4.5 at 5.3 eV, 3.0 at 6.0 eV and 4.7 at 7.6 eV.", "Sunlight (AM1.5G) offers 1.9 mA/cm² above the band gap of 3.00 eV, of which a film 500 nm thick on a mirror, with no reflection at its front, absorbs 0.8 by direct transitions. With only the radiative loss of a perfect absorber with that gap, a film's efficiency would be 1.9%. That is as uncertain as the absorption near the edge.", "The shift exceeds the gap that it corrects, so the strength of the absorption near the edge is uncertain."], "on_the_method": {"known_error": "In our test on pyrite, in which so large a shift was set by d levels, this method put the edge of absorption over 1 eV too high."}}, "run_times": {"this_property": ["HSE06 single point with band energies (14 atoms, 3×3×3 k-mesh, bands at 5 k-points): 24 s on 32 vCPUs (Intel Xeon).", "r²SCAN+rVV10 single point with independent-particle optics, 2 runs (14 atoms, 75 k-points): 85 s (1 k-point for the optics, 33 empty bands) and 13 min (86 empty bands, k·p interpolation between the k-points) on 4 vCPUs (Intel Xeon).", "Together these used 71 vCPU-minutes."]}}